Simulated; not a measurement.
{"formula": "Zn3(BO3)2", "space_group": "C2/c", "property": "spin–orbit splittings at the band edges", "method": {"name": "r²SCAN with spin–orbit coupling", "program": "dft", "known_error": "In our tests on 11 semiconductors with no atom heavier than tellurium, r²SCAN's split-off energies were typically 5% under the measured ones (in Carrier and Wei, arXiv:cond-mat/0403409), while its gaps are usually too narrow, and its spin splittings have had only one test against measurement (Sakano et al., arXiv:1205.3005)."}, "notes": ["The bands, and so the gap, were made self-consistent with spin–orbit coupling, with no atom moved.", "The crystal has an inversion, which with time reversal keeps every level twofold, so no band's spins are split.", "Coordinates of k are in the reciprocal axes of the conventional cell.", "The remaining notes are on the crystal's structure and ground state.", "The gap in r²SCAN is typically 20 to 30% too narrow, by our tests."], "values": {"r²SCAN_gap_without_the_coupling_eV": 3.42, "r²SCAN_gap_with_the_coupling_eV": 3.42, "valence_top_at": "near k = (0.17, 0.5, 0)", "conduction_bottom_at": "Γ", "valence_spin_splitting_meV": 0, "valence_spin_splitting_coefficient_α_eV_Å": 0, "conduction_spin_splitting_meV": 0, "conduction_spin_splitting_coefficient_α_eV_Å": 0}, "structure": {"cell": {"a": 23.779, "b": 5.034, "c": 8.407, "beta": 103.23}, "sites": [["Zn", "8f", 0.0499, 0.1754, 0.1771], ["Zn", "8f", 0.1271, 0.3166, 0.8795], ["Zn", "8f", 0.2091, 0.3081, 0.211], ["B", "8f", 0.0654, 0.3231, 0.538], ["B", "8f", 0.1871, 0.1851, 0.5196], ["O", "8f", 0.0364, 0.1977, 0.3994], ["O", "8f", 0.0805, 0.1812, 0.6812], ["O", "8f", 0.0811, 0.4131, 0.0404], ["O", "8f", 0.1629, 0.3244, 0.3788], ["O", "8f", 0.1843, 0.0876, 0.0199], ["O", "8f", 0.2153, 0.3154, 0.6596]], "relaxed_in": "r²SCAN", "starting_structure": "a measured one from the Crystallography Open Database"}, "ground_state": {"method": "r²SCAN", "program": "dft", "energy_above_hull_meV_per_atom": 28, "magnetic_order": "none"}, "notes_on_the_results": {"notes": ["Without the coupling, neither edge is a threefold level that lies clear of the other bands, so no split-off energy is given."]}, "run_times": {"this_property": ["r²SCAN+SOC single point with band energies (44 atoms, 25 k-points, with a search for the band edges over many further k-points): 47 s on 16 vCPUs (AMD EPYC)."]}}